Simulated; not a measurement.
{"formula": "La5In3O", "space_group": "I4/mcm", "property": "optical response and colour of a metal", "method": {"name": "r²SCAN", "program": "dft", "known_error": "In our tests on 21 metals, its reflectance near 633 nm missed the measured one by 4 percentage points in the median, but by 19 to 28 in copper, TiN and AuAl₂, and in an earlier test by 38 in VN."}, "notes": ["The spectrum is that of independent particles, without local fields or spin–orbit coupling. The free electrons' damping isn't calculated, but taken as 0.1 eV. The transitions between bands are smeared by 0.1 eV, and their lifetimes, which would smooth peaks and dips, are left out.", "A reflectance is a flat surface's at normal incidence, and the colour is that of its mirror reflection in daylight. They and ε are means over polarisations. The film is free-standing and has that mean ε, and the sunlight is AM1.5G. The sphere is far smaller than the wavelength, and a value for a range is a mean over photon energy.", "r²SCAN misplaces the f levels of La, so the transitions from or to them are unreliable.", "The lowest plasmon is taken as the first energy at which ε₁ rises through zero with an ε₂ under 2, or under 5 if that zero is sharp. The strongest peak of energy loss can lie far higher. Over 8 eV ε₁ often grazes zero, so the plasmon can be many eV wide, and another zero could have counted. Its energy hasn't been tested against measurement."], "values": {"unscreened_plasma_energy_of_free_electrons_eV": 1.36, "least_unscreened_plasma_energy_over_polarisations_eV": 1.21, "polarisation_of_plasmon_and_onset": "across c", "lowest_plasmon_eV": 11.49, "interband_onset_eV": null, "reflectance_percent": {"450 nm": 43, "550 nm": 52, "633 nm": 52, "650 nm": 52}, "permittivity_at_633_nm": {"ε1": -1.9, "ε2": 15}, "interband_ε2": {"0.5 eV": 58, "0.75 eV": 38, "1 eV": 37, "1.25 eV": 30, "1.5 eV": 20, "2 eV": 15, "3 eV": 7.3, "5 eV": 6.5}, "plasmonic_quality_−ε1/ε2_at_633_nm": 0.13, "colour_CIELAB": {"L*": 77, "a*": -4, "b*": 8, "C*": 9}, "sunlight_absorbed_by_an_opaque_piece_percent": 46, "daylight_through_a_10_nm_film_percent": 33, "width_of_hyperbolic_range_eV": 0.0, "absorption_of_a_small_sphere_in_water_um2_per_um3": {"400 to 700 nm": 26, "700 to 1350 nm": 6.2}, "mean_interband_ε2_from_800_to_2500_nm": 35}, "structure": {"cell": {"a": 8.604, "c": 15.01}, "sites": [["La", "4c", 0, 0, 0], ["La", "16l", 0.1581, 0.6581, 0.1557], ["In", "4a", 0, 0, 0.25], ["In", "8h", 0.3761, 0.8761, 0], ["O", "4b", 0, 0.5, 0.25]], "relaxed_in": "r²SCAN", "starting_structure": "a guess, made by putting other elements into another crystal's structure, and relaxing or resizing it with learned potentials"}, "ground_state": {"method": "r²SCAN", "program": "dft", "energy_above_hull_meV_per_atom": 12, "magnetic_order": "none"}, "notes_on_the_results": {"notes": ["The free electrons' plasma energy is 1.36 eV (1.4 across c and 1.2 along c). The plasmon is given for light polarised across c, where the crystal conducts best. That polarisation's ε₁ first rises through zero at 3.20 eV, but with an ε₂ of 5.2 that is too damped to count as a plasmon. The lowest zero that is sharp, or has little loss, is the plasmon at 11.49 eV.", "Up to 8 eV, the mean ε₂ of the transitions between bands has local peaks of 8.0 at 4.1 eV and 7.5 at 5.4 eV. For light polarised across c, the ε₂ of the transitions between bands is already over 1 at 0.3 eV, the lowest energy that is looked at, so no onset is given. A clear window, in which it stays under 1 just above the plasmon, is looked for only where the plasmon lies under 5 eV.", "Between 0.5 and 5 eV, a small sphere of it in water absorbs with its most prominent peak at 3.16 eV, where its cross-section for each volume is 44 μm² per μm³ and ε is −0.35 + 5.3i for the polarisation that absorbs most. By 5 eV that cross-section has risen further, to 55. The sphere's plasmon needs ε₁ near −3.5 and a small ε₂.", "From 4.15 eV to 4.75 eV, ε₁ is negative for one polarisation and positive for another, and that is the widest of several such stretches. But to count as hyperbolic it has to be larger in size than ε₂ in both, and no such range is 0.05 eV wide. Within that stretch it comes nearest at 4.48 eV, where ε is 1.0 + 7.2i across c and −1.4 + 4.9i along c."]}, "run_times": {"this_property": ["r²SCAN single point with independent-particle optics (18 atoms, 5×5×5 k-mesh, 269 empty bands): 52 min on 16 vCPUs (AMD EPYC)."]}}